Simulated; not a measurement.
{"material": "amorphous Sb₂₀As₁₃Se₅₆S₁₁", "nominal_atomic_percent": {"As": 13.0, "S": 11.0, "Sb": 20.0, "Se": 56.0}, "how_its_cells_were_made": "A learned potential (a NEP) cooled 6 melts of about 100 atoms (starting temperature 1200 K) at 0.7 K/ps, under 0.3 GPa, and another, PET-MAD, annealed them. VASP, in r²SCAN+rVV10 without spin, then relaxed each glass's atoms and volume at 0 K. The melts were cooled under a load, which was chosen to bring six trial glasses near their measured densities. So fast a quench leaves more disorder than a real glass has, and the composition may really crystallise or unmix.", "cell": "Number 1 of 6. One cell's values scatter about the glass's.", "atoms_in_the_cell": {"As": 13, "S": 11, "Sb": 19, "Se": 55}, "structure": {"method": "A learned potential's quench, last relaxed in r²SCAN+rVV10 by our DFT code.", "cubic_cell_side_angstrom": 14.221, "positions_angstrom": {"As": [[12.99, 8.87, 10.06], [6.74, 4.13, 9.4], [10.53, 6.55, 12.26], [1.76, 0.28, 4.46], [6.62, 8.13, 8.66], [4.02, 6.57, 13.4], [12.02, 4.77, 0.53], [13.54, 3.42, 11.55], [3.62, 2.01, 2.19], [7.78, 8.72, 13.21], [7.75, 1.16, 8.79], [4.49, 10.56, 4.57], [12.27, 0.15, 12.9]], "S": [[4.05, 9.96, 6.71], [13.55, 10.61, 8.69], [9.2, 8.63, 0.72], [7.88, 7.14, 10.16], [5.94, 2.43, 8.13], [1.01, 6.52, 1.2], [2.14, 4.72, 8.43], [5.7, 12.69, 0.94], [1.85, 8.17, 9.19], [5.86, 9.14, 0.27], [8.09, 10.81, 12.32]], "Sb": [[4.18, 12.11, 7.97], [3.2, 6.34, 9.99], [1.89, 9.52, 11.99], [1.06, 10.52, 6.04], [8.66, 0.26, 2.09], [7.49, 6.02, 5.61], [5.78, 0.53, 13.75], [0.31, 6.27, 7.82], [9.95, 11.75, 13.66], [9.98, 7.24, 8.61], [7.32, 8.45, 2.54], [0.44, 13.15, 10.51], [13.19, 0.82, 7.29], [1.33, 4.41, 3.96], [11.58, 10.52, 7.23], [8.39, 4.76, 2.28], [10.74, 2.62, 4.7], [4.9, 11.18, 13.42], [7.75, 11.82, 8.28]], "Se": [[6.24, 12.9, 6.47], [4.9, 8.33, 3.92], [8.1, 8.74, 6.92], [1.65, 6.98, 5.6], [3.96, 0.02, 3.53], [10.58, 1.99, 2.1], [1.21, 8.45, 2.38], [0.34, 13.67, 13.0], [9.21, 5.07, 7.25], [1.17, 1.94, 2.66], [8.73, 1.11, 5.5], [9.01, 14.19, 13.77], [1.61, 2.57, 11.46], [11.74, 7.95, 6.69], [5.56, 4.71, 13.0], [10.08, 4.43, 13.36], [12.58, 0.8, 4.79], [2.16, 11.03, 3.72], [12.15, 3.16, 7.77], [1.69, 1.14, 9.66], [5.0, 6.6, 7.88], [3.44, 3.51, 5.13], [2.56, 10.55, 0.15], [4.75, 7.93, 11.57], [13.0, 11.58, 5.34], [2.3, 1.83, 6.28], [5.95, 10.24, 9.59], [12.46, 13.27, 1.66], [2.63, 11.74, 10.76], [4.79, 3.88, 10.95], [10.31, 11.43, 2.89], [12.6, 6.75, 13.49], [10.93, 13.98, 8.25], [11.21, 12.62, 11.56], [12.21, 1.54, 10.87], [13.6, 3.12, 13.94], [7.06, 13.49, 10.18], [13.5, 9.92, 12.17], [3.32, 1.23, 14.16], [10.62, 9.37, 10.19], [9.82, 13.35, 6.27], [7.41, 3.61, 4.44], [13.35, 4.39, 6.15], [8.71, 10.47, 4.21], [13.57, 11.28, 1.6], [2.0, 5.89, 12.33], [6.25, 6.08, 1.75], [6.66, 1.92, 1.58], [8.29, 2.67, 10.57], [14.11, 7.94, 4.28], [9.26, 6.85, 3.78], [2.73, 5.33, 1.94], [11.84, 9.74, 2.16], [11.31, 5.61, 10.17], [1.85, 12.88, 6.99]]}}, "density": {"method": "The volume that VASP's r²SCAN+rVV10 gave after the learned potential's quench.", "known_error": "It was about 4% under the measured density in 32 chalcogenide glasses and films.", "g_per_cm3": 4.61}, "thermal_conductivity": {"method": "Calculated by the harmonic theory of Allen and Feldman, in r²SCAN+rVV10 without spin, by our plane-wave PAW DFT code. That relaxed the cell's atoms again at its volume, to 0.003 eV/Å, and found its force constants by perturbation theory, at 300 eV and Γ. They were interpolated to 4×4×4 wavevectors. The long-ranged forces of the Born charges are left out in this cell, where the filled and empty levels at that k-point, which may be a defect's, lie within 0.5 eV, and the levels there are smeared by 0.05 eV. A mode's diffusivity sums its couplings to the others by the heat flux, and we gave that sum's delta function a Gaussian's standard deviation of 0.38 meV, which is four spacings of the lower half of the modes. The modes have Bose–Einstein statistics, and the structure is frozen at every temperature. Anharmonicity, the long free paths of sound waves, any electrons' heat and a film's interfaces are left out.", "known_error": "It usually reads low, and it failed its check on changes. For about 35 chalcogenide glasses and films at room temperature, it gave a median of about 0.75 of the measured value, and 0.6 to 1.15 for eight in ten. Most bulk selenides read about 0.7, as did Ge₂Sb₂Te₅, the best-measured film, while one laboratory's films and two Te-rich glasses mostly read high. It followed the changes among bulk Ge–Ga–Se glasses, but among like tellurides it did worse than assuming none. Other temperatures are unchecked, and many such glasses soften or crystallise below 600 K.", "at_300_k_w_per_m_k": 0.138, "along_x_y_and_z_at_300_k_w_per_m_k": [0.134, 0.148, 0.132], "by_temperature_w_per_m_k": {"100 K": 0.128, "150 K": 0.134, "200 K": 0.136, "250 K": 0.138, "300 K": 0.138, "400 K": 0.139, "500 K": 0.139, "600 K": 0.139}}, "run_times": ["r²SCAN+rVV10 relaxation, perturbation theory and Allen–Feldman sums in our DFT code (98 atoms): 847 s on 16 vCPUs (AMD EPYC)."]}